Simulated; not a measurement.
{"what": "The passage of one Pd atom through monolayer h-BN with a 21.8° tilt boundary of pentagons and heptagons, with B–B bonds.", "series": ["Metals through monolayer h-BN with a 21.8° tilt boundary of pentagons and heptagons, with B–B bonds (the metal changes)", "Pd through openings in monolayer h-BN (the opening changes)"], "method": "Plane-wave PAW DFT in our DFT code, with a smooth cutoff about 510 eV, Gaussian smearing of 0.01 eV, a dipole correction and a search for lower electronic states at each minimum and top. Structures, and every value that names no other method, are from r²SCAN+rVV10 on Γ alone, at its own lattice constant. The values of HSE06+rVV10, rev-vdW-DF2, RPBE are single points at those structures, and not their own minima or saddles. HSE06's rVV10 has our DFT code's own fitted damping. RPBE has no dispersion. The periodic cell is neutral, with one guest, and the sheet free-standing, with no substrate, metal film or field. Energies are static, with no zero-point or thermal terms, and with collinear spin and no spin–orbit coupling.", "search": "The learned potential PET-MAD-S 1.6 proposed the structures: it dropped the atom on up to ten spots of each face (or of one, where they're alike) and put it at 16 random places in the sheet, all within 2.3 Å of the defect's middle, and relaxed 15 ways through, of which 1 had its minima relaxed in DFT. The minima and tops given here were then relaxed in r²SCAN+rVV10, with every atom free and the cell fixed, the tops by a climbing elastic band. The atom was also dropped into the widest channel in r²SCAN+rVV10 itself. The path is the lowest over all those hops, which may be joined through copies by symmetry. Hops that looked far lower than the highest weren't climbed. No path was tried on which the atom stays behind in place of one of the sheet's, so a lower route may exist.", "lab_check": "The barriers are unchecked, as we found no measured one for a metal's passage through a known opening. Against related measurements, mostly on supported sheets or bulk crystals, r²SCAN+rVV10 missed two of our marks. Taking a top under the free atom's energy plus 0.3 eV as passable, it gave 4 of 5 reported outcomes (3 of them inferred with DFT's help), but not the only one that was blocked, Au at bilayer silica. For K on graphene it gave a binding 46% (0.46 eV) stronger, and a height just over 7% lower, than those on graphite, against marks of 25% and 7%. It met our marks on 6 bond lengths in graphene's holes (1.2% off on average; 4 are EXAFS fits of N-doped carbon powders) and on adatoms' sites and magnetism (5 of 6 right, but not Co's site).", "known_errors": "The search can miss a lower path or minimum. A second one, with other random starts and twice the effort, moved 5 of 58 random cases' barriers by over 0.1 eV: one down by 0.4 eV (53%), and four up by 8 to 14%. Another learned potential led DFT to a barrier over 0.1 eV lower in 2 of 27 (by 4 to 5%), and to such a deeper minimum in 1 of 28 (by 7% of its binding). Cells about twice as large moved 10 barriers by 0.05 eV on average (1.5% of their mean, but 45% of the smallest), and their binding energies by up to 7%, though the cases that depend most on the k-mesh weren't among them. In 4 cases VASP, on the same structures, differed by up to 0.02 eV in the barrier (at most 8%) and up to 0.13 eV in the binding energy (29% of that one).", "definitions": "A minimum counts if the guest has pulled none of the sheet's atoms from its place and lies within 3.1 Å of the defect's axis, or else only where no other was found. A landing is the lowest such one that an atom dropped from that side relaxed into, which can lie within the sheet, or at which the proposed paths stopped at over 0.5 Å from the middle on that side, if the way from there has the same top. A barrier is the path's top over that landing, so it leaves out the energy to get away again afterwards. The binding energy is the free atom's and the empty sheet's, less that of the deepest minimum that counts, which needn't lie on the path. A height is over the sheet's middle plane, as that lies about the atom. The solid metal is fcc Pd.", "empty_sheet": {"cell": "B48N48", "unstrained_lattice_constant_A": 2.499, "faces_are_alike": false, "widest_straight_channel_radius_to_the_nuclei_A": 1.59, "buckling_A": 2.13, "cell_moment_muB": {"r²SCAN+rVV10": 0.0, "HSE06+rVV10": 0.0, "rev-vdW-DF2": 0.0, "RPBE": 0.0}, "highest_filled_and_lowest_empty_level_from_the_upper_vacuum_eV": {"r²SCAN+rVV10": [-5.38, -2.05], "HSE06+rVV10": [-5.95, -1.81]}, "about": "The cell holds two opposed boundaries, 9.7 Å apart, and its sides were relaxed before the guest came. The second has the other element's like bonds, and the levels can be its."}, "free_atom_moment_muB": {"r²SCAN+rVV10": 0.0, "HSE06+rVV10": 0.0, "rev-vdW-DF2": 0.0, "RPBE": 0.0}, "energies": {"barrier_from_above_eV": {"r²SCAN+rVV10": 3.75, "HSE06+rVV10": 4.0, "rev-vdW-DF2": 3.72, "RPBE": 3.78}, "barrier_from_below_eV": {"r²SCAN+rVV10": 3.47, "HSE06+rVV10": 3.87, "rev-vdW-DF2": 3.35, "RPBE": 3.23}, "binding_energy_eV": {"r²SCAN+rVV10": 1.98, "HSE06+rVV10": 1.45, "rev-vdW-DF2": 1.84, "RPBE": 1.33}, "top_over_the_free_atom_eV": {"r²SCAN+rVV10": 1.78, "HSE06+rVV10": 2.55, "rev-vdW-DF2": 1.87, "RPBE": 2.45}, "deepest_minimum_over_the_solid_metal_eV": {"r²SCAN+rVV10": 2.46}, "top_over_the_solid_metal_eV": {"r²SCAN+rVV10": 6.22}, "deepest_minimum_over_an_adatom_on_the_perfect_sheet_eV": {"r²SCAN+rVV10": -0.68, "HSE06+rVV10": -0.46, "rev-vdW-DF2": -0.74, "RPBE": -0.86}, "top_over_an_adatom_on_the_perfect_sheet_eV": {"r²SCAN+rVV10": 3.07, "HSE06+rVV10": 3.54, "rev-vdW-DF2": 2.98, "RPBE": 2.93}}, "agreement": {"barrier_from_above": "The 4 functionals span 0.28 eV (7% of r²SCAN+rVV10's value), and agree on the sign.", "binding_energy": "The 4 functionals span 0.65 eV (33% of r²SCAN+rVV10's value), and agree on the sign.", "top_over_the_free_atom": "The 4 functionals span 0.77 eV (43% of r²SCAN+rVV10's value), and agree on the sign."}, "rates": {"about": "log₁₀ of the passages a second of an atom at the upper landing, by Arrhenius's law with an assumed, and not calculated, attempt frequency of 10¹³ per second. It leaves out getting away on the far side, and the atom's leaving by easier ways.", "at_100_C": {"r²SCAN+rVV10": -37.6, "HSE06+rVV10": -41.0, "rev-vdW-DF2": -37.2, "RPBE": -38.1, "spread_in_decades": 3.8}, "at_400_C": {"r²SCAN+rVV10": -15.1, "HSE06+rVV10": -16.9, "rev-vdW-DF2": -14.9, "RPBE": -15.3, "spread_in_decades": 2.1}}, "landing_from_above": {"height_A": 2.15, "nearest_neighbours_A": {"B": [2.03, 2.03]}, "guest_hirshfeld_moment_muB": 0.0, "guest_bader_charge_e": -0.29, "largest_move_of_a_sheet_atom_A": 0.46, "cell_moment_muB": {"r²SCAN+rVV10": 0.0, "HSE06+rVV10": 0.0, "rev-vdW-DF2": 0.0, "RPBE": 0.0}, "highest_filled_and_lowest_empty_level_from_the_upper_vacuum_eV": {"r²SCAN+rVV10": [-4.59, -2.61], "HSE06+rVV10": [-5.17, -2.34]}}, "landing_from_below": {"height_A": -1.82, "nearest_neighbours_A": {"B": [2.28, 2.28]}, "guest_hirshfeld_moment_muB": 0.0, "guest_bader_charge_e": 0.13, "largest_move_of_a_sheet_atom_A": 0.05, "cell_moment_muB": {"r²SCAN+rVV10": 0.0, "HSE06+rVV10": 0.0, "rev-vdW-DF2": 0.0, "RPBE": 0.0}, "highest_filled_and_lowest_empty_level_from_the_upper_vacuum_eV": {"r²SCAN+rVV10": [-4.97, -2.74], "HSE06+rVV10": [-5.74, -2.42]}}, "top_of_the_path": {"height_A": -0.2, "nearest_neighbours_A": {"N": [1.95, 2.29], "B": [1.96, 1.99, 2.04, 2.25]}, "guest_hirshfeld_moment_muB": 0.0, "guest_bader_charge_e": -0.26, "sheet_bonds_opened": ["B–B from 1.66 to 2.20 Å", "B–N from 1.52 to 2.97 Å"], "largest_move_of_a_sheet_atom_A": 1.38, "cell_moment_muB": {"r²SCAN+rVV10": 0.0, "HSE06+rVV10": 0.0, "rev-vdW-DF2": 0.0, "RPBE": 0.0}, "highest_filled_and_lowest_empty_level_from_the_upper_vacuum_eV": {"r²SCAN+rVV10": [-4.96, -2.51], "HSE06+rVV10": [-5.62, -2.28]}, "energy_of_bending_the_sheet_alone_eV": 7.01}, "path": {"about": "From above to below, in r²SCAN+rVV10. Energies count from the landing from above, and the images' include the smearing's entropy.", "steps": [{"minimum_eV": 0.0, "height_A": 2.15, "nearest_neighbours_A": {"B": [2.03, 2.03]}}, {"hop": "climbed", "top_eV": 3.75, "images_height_A": [2.15, 1.92, 1.94, 1.32, -0.2, -1.26, -1.68, -1.82, -2.01], "images_eV": [0.0, 0.32, 1.16, 2.64, 3.75, 2.39, 0.91, 0.29, 0.45], "images_cell_moment_muB": [0, 0, 0, 0, 0, 0, 0, 0, 0], "its_dips_relaxed": [{"minimum_eV": 0.28, "height_A": -1.82, "nearest_neighbours_A": {"B": [2.27, 2.28]}}]}, {"minimum_eV": 0.45, "height_A": -2.01, "nearest_neighbours_A": {"N": [2.12], "B": [2.35, 2.35]}}, {"hop": "not climbed, as it looked far lower than the highest"}, {"minimum_eV": 0.28, "height_A": -1.82, "nearest_neighbours_A": {"B": [2.28, 2.28]}}], "crosses_this_far_from_the_axis_A": 0.3}, "structures": {"about": "Cartesian positions in Å, from r²SCAN+rVV10, of the guest and of 24 of the sheet's atoms about its way.", "cell": [[13.252, 0.0, 0.0], [0.0, 19.331, 0.0], [0.0, 0.0, 14.0]], "empty": ["N 2.84 1.18 1.08", "B 0.93 -3.14 0.40", "B 1.44 0.83 1.02", "B 1.44 -0.83 1.02", "N 0.45 -1.79 0.70", "B 3.67 0.00 1.03", "N 2.84 -1.18 1.08", "B -0.96 -1.41 0.66", "N -3.78 -1.18 1.08", "B -3.30 -2.42 0.64", "N -1.87 -2.55 0.48", "B -2.95 0.00 1.03", "N -1.51 0.00 0.80", "N -3.78 1.18 1.08", "B -3.30 2.42 0.64", "B -1.41 -3.88 0.17", "N -1.87 2.55 0.48", "B -1.41 3.88 0.17", "N 0.45 1.79 0.70", "B -0.96 1.41 0.66", "B 0.93 3.14 0.40", "N 0.00 4.20 0.11", "N 2.35 3.44 0.35", "B 3.33 2.42 0.64"], "landing_from_above": ["Pd 0.82 -0.03 3.11", "N 2.86 1.19 1.22", "B 0.94 -3.11 0.31", "B 1.44 0.98 1.46", "B 1.44 -1.00 1.44", "N 0.46 -1.79 0.74", "B 3.67 -0.01 1.13", "N 2.85 -1.20 1.20", "B -0.96 -1.40 0.70", "N -3.79 -1.18 1.10", "B -3.30 -2.41 0.62", "N -1.87 -2.53 0.45", "B -2.95 0.00 1.06", "N -1.51 0.00 0.84", "N -3.78 1.17 1.13", "B -3.30 2.41 0.66", "B -1.41 -3.86 0.10", "N -1.87 2.53 0.49", "B -1.41 3.87 0.16", "N 0.46 1.78 0.77", "B -0.96 1.40 0.72", "B 0.94 3.11 0.37", "N 0.00 4.16 0.06", "N 2.36 3.41 0.32", "B 3.33 2.39 0.64"], "landing_from_below": ["Pd 0.84 0.00 -0.97", "N 2.86 1.18 1.12", "B 0.94 -3.14 0.39", "B 1.45 0.82 1.06", "B 1.45 -0.82 1.06", "N 0.45 -1.79 0.71", "B 3.68 0.00 1.05", "N 2.86 -1.18 1.12", "B -0.97 -1.40 0.67", "N -3.79 -1.18 1.11", "B -3.30 -2.41 0.64", "N -1.88 -2.54 0.47", "B -2.96 0.00 1.06", "N -1.52 0.00 0.84", "N -3.79 1.18 1.11", "B -3.30 2.41 0.65", "B -1.41 -3.88 0.16", "N -1.88 2.54 0.47", "B -1.41 3.88 0.16", "N 0.45 1.79 0.71", "B -0.97 1.40 0.67", "B 0.94 3.14 0.39", "N 0.00 4.19 0.09", "N 2.36 3.44 0.36", "B 3.33 2.41 0.66"], "top_of_the_path": ["Pd -0.24 0.13 1.13", "N 2.89 1.26 1.17", "B 0.87 -3.31 0.68", "B 1.48 1.20 1.39", "B 1.39 -0.99 1.23", "N 0.37 -2.07 1.28", "B 3.63 0.04 0.94", "N 2.78 -1.15 1.02", "B -1.19 -1.88 1.48", "N -3.96 -1.33 1.17", "B -3.44 -2.61 0.83", "N -2.03 -2.91 0.95", "B -3.08 -0.25 1.53", "N -1.81 -0.67 1.97", "N -3.72 1.09 1.28", "B -3.21 2.42 1.04", "B -1.50 -4.11 0.37", "N -1.78 2.83 1.17", "B -1.33 4.14 0.69", "N 0.71 2.41 1.71", "B -0.64 2.02 1.48", "B 1.12 3.58 1.02", "N 0.09 4.48 0.60", "N 2.51 3.66 0.64", "B 3.41 2.53 0.78"]}, "run_times": ["relaxation with r²SCAN+rVV10 in our DFT code (2 atoms): 4 s on 8 vCPUs (AMD EPYC).", "starting structures, relaxed by the learned potential PET-MAD-S 1.6 (96 atoms): 117 s on 4 vCPUs (AMD EPYC).", "relaxation with r²SCAN+rVV10 in our DFT code (96 atoms): 33 s on 16 vCPUs (AMD EPYC).", "r²SCAN+rVV10 relaxations in our DFT code, with searches for lower electronic states, 12 runs (96 to 97 atoms): 25 to 240 s each on 16 vCPUs (AMD EPYC, Intel Xeon).", "a search for resting places and paths, by the learned potential PET-MAD-S 1.6 (97 atoms): 1,633 s on 8 vCPUs (AMD EPYC).", "r²SCAN+rVV10 climbing elastic band in our DFT code, with a search for lower electronic states at its top (97 atoms): 730 s on 16 vCPUs (AMD EPYC).", "single points in our DFT code, with searches for lower electronic states, by r²SCAN+rVV10, rev-vdW-DF2, RPBE, 5 runs (1 to 97 atoms): 63 to 225 s each on 16 vCPUs (AMD EPYC).", "HSE06+rVV10 single point in our DFT code, started from r²SCAN+rVV10's, with searches for lower electronic states, 5 runs (1 to 97 atoms): 18 to 31 s each on one H200.", "single points in our DFT code, with searches for lower electronic states, by r²SCAN+rVV10 (96 atoms): 91 s on 16 vCPUs (AMD EPYC).", "r²SCAN+rVV10 relaxation of the solid metal in our DFT code (1 atoms): 19 s on 8 vCPUs (AMD EPYC)."]}